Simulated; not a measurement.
{"material": "amorphous Al₁O₀.₆N₀.₆ on monolayer MoTe₂", "family": "amorphous insulators on monolayer channels", "design": {"channel": "MoTe2", "host": "Al", "guest": "Al", "share": 0.5, "nitrogen": 0.5}, "what": "one periodic stack of amorphous Al₁O₀.₆N₀.₆ and monolayer MoTe₂, with two interfaces", "formula": "Al84Mo12H8N52O52Te24", "method": "A stack is periodic, with one perfect trigonal prismatic sheet of 12 formula units between the two faces of a film of the insulator. The film was melted and quenched alone by the learned potential PET-MAD, with every mass set to 25 u, and four hydrogens on each face, which extra anions balance (two H₂O in an oxide). Restraints kept it within 21 Å, the anions apart, and each hydrogen on an anion near its face. That potential, with D3's dispersion, laid the sheet on the film and set the stack's height. Then r²SCAN+rVV10 relaxed its atoms for up to about eight steps at Γ, and r²SCAN at one other k-point lined up the sheet and the film's middle by the potentials at their atoms. The insulator's edges are medians over 6 cells of the glass alone, which PET-MAD quenched and r²SCAN relaxed. They are from PBE0 with 1/ε∞ of exact exchange, in one snapshot of PET-MAD's zero-point and 300 K vibrations. The sheet is cut from the 2H crystal, as r²SCAN+rVV10 relaxes that. Its edges are the free sheet's in HSE06, each moved as spin–orbit coupling moves r²SCAN's. The code is our DFT code, but for the crystal, the spin–orbit shifts and the glass's ε∞, which are VASP's.", "check_against_measurements": {"summary": "This method failed its check, against 20 barriers for holes by photoemission on MoS₂ and WS₂ of one or more layers. A change of insulator was 1.31 eV off (root mean square), where 0.5 was allowed and predicting no change gives 1.28. The values were 1.0 eV off, and the worst, one each of TiO₂ and ZnO, 2.5 eV. Three changes of channel on silica were 0.95 eV off, against 0.57. Six conduction edges by internal photoemission were from 0.4 eV too low to 1.4 eV too high. These figures are from before hydrogen was tethered to the anions in the melt. The channel's gap, which the barrier for electrons subtracts, is unchecked, as are the density, the permittivity and the bonds.", "properties": {}}, "caveats": ["The barriers rest on the dipoles of the film's faces, which the potential and the assumed amount of hydrogen set, and the standard errors leave that out. The potential feels no long-range field, and nothing keeps a film unpolarised. So a stack's barriers are for the film's middle, between faces whose own can differ by 2 eV. An insulator that is grown on a sheet may meet it quite differently, and its screening of the sheet's gap isn't included.", "A stack has a gap if r²SCAN gives it over 0.3 eV at its one k-point. The others are averaged in, and the mean is unsound if they are the majority.", "By our own rule, a cell is partly crystallised if its cations' strongest Bragg peak is over half a perfect crystal's. Glassy ones have 0.15 to 0.4 of it, and some lie between.", "The hybrid's gaps of these glasses can miss those of real films by about 2 eV either way. Silica's is 9.9 eV against a measured 8.9 (Afanas'ev and Stesmans, 2000).", "The quick quench leaves defects in some films, such as molecules of water, or silicon with under four anions."], "this_stack": {"electron_barrier_ev": 1.017, "hole_barrier_ev": 2.302, "r2scan_gap_at_one_k_point_ev": 1.514}, "mean_of_all_stacks": {"electron_barrier_ev": 1.166, "hole_barrier_ev": 2.157, "percent_with_a_gap": 100.0}, "partly_crystallised": false, "strongest_bragg_peak_of_the_cations": 0.202, "closest_pair_across_without_hydrogen": {"atoms": "Te–Al", "angstrom": 2.97}, "hydrogens_on_no_anion": 0, "oxygens_with_two_or_more_hydrogens": 1, "quench_ps": 13.8, "structure_from_learned_potential": {"lattice_angstrom": [[12.271, 0.0, 0.0], [-6.135, 10.627, 0.0], [0.0, 0.0, 27.406]], "sites_fractional": [["Mo", 0.1516, 0.6574, 0.0698], ["Te", 0.8167, 0.3207, 0.0049], ["Te", 0.818, 0.325, 0.1336], ["Mo", 0.3149, 0.9877, 0.0699], ["Te", 0.9855, 0.6592, 0.0043], ["Te", 0.9832, 0.6555, 0.1349], ["Mo", 0.1518, 0.1585, 0.0699], ["Te", 0.8182, 0.8239, 0.0042], ["Te", 0.8168, 0.823, 0.1358], ["Mo", 0.3179, 0.4913, 0.0693], ["Te", 0.9846, 0.1568, 0.0044], ["Te", 0.9851, 0.1584, 0.1357], ["Mo", 0.4848, 0.8242, 0.0697], ["Te", 0.1509, 0.4909, 0.0039], ["Te", 0.1517, 0.4908, 0.1354], ["Mo", 0.4849, 0.325, 0.0694], ["Te", 0.1499, 0.9902, 0.0046], ["Te", 0.1508, 0.9921, 0.1355], ["Mo", 0.6515, 0.6566, 0.0695], ["Te", 0.3179, 0.3239, 0.0039], ["Te", 0.3191, 0.3261, 0.1351], ["Mo", 0.8181, 0.9905, 0.0702], ["Te", 0.4852, 0.6577, 0.0041], ["Te", 0.484, 0.657, 0.1351], ["Mo", 0.6504, 0.1553, 0.0704], ["Te", 0.3177, 0.8232, 0.0039], ["Te", 0.3186, 0.8231, 0.1357], ["Mo", 0.8176, 0.491, 0.0686], ["Te", 0.4833, 0.1548, 0.0064], ["Te", 0.4824, 0.1562, 0.1348], ["Mo", 0.9841, 0.8243, 0.0703], ["Te", 0.6513, 0.4903, 0.0032], ["Te", 0.652, 0.4893, 0.1349], ["Mo", 0.9861, 0.3246, 0.0697], ["Te", 0.6515, 0.9899, 0.0043], ["Te", 0.651, 0.9902, 0.1358], ["N", 0.0785, 0.0258, 0.4062], ["N", 0.7388, 0.8329, 0.8366], ["O", 0.9392, 0.2199, 0.6061], ["N", 0.0406, 0.5662, 0.8211], ["O", 0.5113, 0.3573, 0.779], ["O", 0.8762, 0.0288, 0.3328], ["N", 0.8622, 0.7577, 0.674], ["Al", 0.9522, 0.0443, 0.7452], ["N", 0.0423, 0.0837, 0.5793], ["N", 0.2078, 0.8736, 0.815], ["N", 0.3548, 0.8018, 0.3034], ["N", 0.1973, 0.7093, 0.5452], ["N", 0.6204, 0.7514, 0.6348], ["O", 0.5636, 0.1447, 0.5851], ["Al", 0.3444, 0.2839, 0.766], ["Al", 0.0807, 0.4172, 0.275], ["O", 0.2125, 0.2727, 0.3535], ["O", 0.889, 0.4778, 0.9045], ["N", 0.3908, 0.4546, 0.6147], ["N", 0.8049, 0.3268, 0.4577], ["N", 0.5451, 0.5397, 0.25], ["Al", 0.3156, 0.4234, 0.3773], ["Al", 0.8872, 0.5337, 0.6744], ["Al", 0.9404, 0.7439, 0.6116], ["Al", 0.9193, 0.5832, 0.8502], ["O", 0.2628, 0.9793, 0.4407], ["Al", 0.3437, 0.7223, 0.5321], ["N", 0.161, 0.2898, 0.657], ["Al", 0.7035, 0.9087, 0.7878], ["N", 0.8813, 0.2907, 0.3656], ["Al", 0.5155, 0.0167, 0.5396], ["O", 0.9501, 0.377, 0.2376], ["N", 0.1703, 0.91, 0.7105], ["Al", 0.4196, 0.7526, 0.8038], ["Al", 0.7867, 0.8752, 0.3511], ["Al", 0.7821, 0.238, 0.5129], ["N", 0.9974, 0.1921, 0.4153], ["Al", 0.2633, 0.645, 0.7052], ["O", 0.9139, 0.0163, 0.6795], ["O", 0.808, 0.2376, 0.8491], ["O", 0.6981, 0.5505, 0.346], ["O", 0.8113, 0.3359, 0.5665], ["N", 0.5834, 0.2328, 0.6774], ["O", 0.8906, 0.3476, 0.7539], ["O", 0.7168, 0.4322, 0.7284], ["N", 0.557, 0.5264, 0.7025], ["N", 0.7704, 0.3785, 0.3045], ["Al", 0.62, 0.6783, 0.8199], ["O", 0.6469, 0.2157, 0.2256], ["Al", 0.6367, 0.3842, 0.3327], ["Al", 0.6074, 0.6051, 0.3093], ["Al", 0.3824, 0.4613, 0.2718], ["O", 0.0575, 0.4651, 0.4448], ["O", 0.2222, 0.1156, 0.4987], ["Al", 0.4833, 0.4, 0.5728], ["Al", 0.2114, 0.4062, 0.6052], ["N", 0.2441, 0.7312, 0.6498], ["O", 0.6465, 0.414, 0.5857], ["Al", 0.7173, 0.2259, 0.346], ["Al", 0.7638, 0.3388, 0.8724], ["Al", 0.5011, 0.6217, 0.4926], ["O", 0.1351, 0.4863, 0.7227], ["N", 0.5345, 0.9325, 0.672], ["N", 0.726, 0.6388, 0.7838], ["O", 0.315, 0.5728, 0.3879], ["O", 0.635, 0.2854, 0.3834], ["O", 0.7933, 0.9412, 0.5889], ["Al", 0.1134, 0.9761, 0.4638], ["N", 0.6346, 0.7636, 0.5136], ["Al", 0.7942, 0.3301, 0.2452], ["Al", 0.9133, 0.9348, 0.552], ["O", 0.2999, 0.2865, 0.2635], ["Al", 0.8544, 0.7878, 0.8165], ["Al", 0.4964, 0.5874, 0.6524], ["O", 0.6775, 0.164, 0.7594], ["Al", 0.1863, 0.706, 0.8203], ["N", 0.2907, 0.3462, 0.4395], ["Al", 0.8189, 0.4956, 0.5614], ["N", 0.9271, 0.576, 0.3894], ["N", 0.6295, 0.7548, 0.3359], ["Al", 0.4897, 0.9239, 0.3375], ["O", 0.928, 0.7301, 0.857], ["O", 0.8176, 0.7137, 0.4448], ["Al", 0.2988, 0.0788, 0.7263], ["Al", 0.1295, 0.9685, 0.8074], ["Al", 0.7103, 0.773, 0.4555], ["O", 0.3356, 0.0258, 0.9074], ["N", 0.1646, 0.8481, 0.35], ["N", 0.4657, 0.6331, 0.8024], ["N", 0.4898, 0.2428, 0.4681], ["Al", 0.1522, 0.3453, 0.7218], ["N", 0.9865, 0.6323, 0.7231], ["Al", 0.3559, 0.0932, 0.4835], ["Al", 0.9323, 0.358, 0.6142], ["N", 0.4126, 0.0252, 0.742], ["Al", 0.3333, 0.9252, 0.8608], ["Al", 0.2615, 0.6318, 0.3029], ["N", 0.2541, 0.4992, 0.2696], ["Al", 0.4359, 0.5504, 0.7445], ["N", 0.6051, 0.0791, 0.3176], ["Al", 0.1523, 0.2018, 0.4107], ["Al", 0.1188, 0.6281, 0.6012], ["N", 0.0874, 0.552, 0.3208], ["N", 0.1347, 0.8233, 0.2432], ["O", 0.9555, 0.9771, 0.4895], ["N", 0.8809, 0.5635, 0.5038], ["Al", 0.1861, 0.8495, 0.541], ["O", 0.0613, 0.2024, 0.7498], ["N", 0.4493, 0.4989, 0.3386], ["Al", 0.67, 0.2891, 0.6186], ["Al", 0.0135, 0.5118, 0.7577], ["O", 0.4911, 0.0518, 0.8437], ["Al", 0.5397, 0.1407, 0.2732], ["Al", 0.4008, 0.1061, 0.5902], ["N", 0.3627, 0.2396, 0.7023], ["Al", 0.2034, 0.177, 0.5547], ["Al", 0.6318, 0.8255, 0.5729], ["N", 0.9428, 0.5914, 0.6108], ["O", 0.1152, 0.8526, 0.6021], ["Al", 0.8268, 0.2071, 0.7897], ["O", 0.0729, 0.8371, 0.4965], ["Al", 0.9393, 0.1845, 0.3483], ["O", 0.8281, 0.0617, 0.7751], ["N", 0.3309, 0.5948, 0.4917], ["O", 0.5561, 0.9064, 0.7889], ["Al", 0.5439, 0.3526, 0.7081], ["Al", 0.2572, 0.8757, 0.2894], ["N", 0.4585, 0.4582, 0.5133], ["Al", 0.1527, 0.2119, 0.2952], ["O", 0.6873, 0.8194, 0.7283], ["Al", 0.2705, 0.8701, 0.7528], ["N", 0.2859, 0.7313, 0.7631], ["Al", 0.492, 0.1359, 0.8962], ["O", 0.5584, 0.6481, 0.4312], ["O", 0.4396, 0.9228, 0.3968], ["N", 0.4836, 0.8561, 0.5645], ["N", 0.3354, 0.7727, 0.8602], ["Al", 0.9367, 0.2977, 0.4332], ["N", 0.8725, 0.773, 0.5596], ["O", 0.6219, 0.2753, 0.9032], ["O", 0.7795, 0.9053, 0.4165], ["Al", 0.4112, 0.8531, 0.627], ["N", 0.3527, 0.2257, 0.5907], ["N", 0.4115, 0.6428, 0.6955], ["Al", 0.503, 0.0598, 0.6841], ["O", 0.3639, 0.9897, 0.6376], ["Al", 0.5373, 0.0431, 0.7836], ["N", 0.352, 0.9986, 0.5362], ["Al", 0.9323, 0.0249, 0.4312], ["Al", 0.0928, 0.6747, 0.3652], ["Al", 0.9177, 0.4998, 0.4522], ["Al", 0.4946, 0.6497, 0.3737], ["O", 0.7641, 0.4549, 0.8319], ["Al", 0.0113, 0.1416, 0.6385], ["N", 0.1534, 0.0599, 0.2995], ["O", 0.3677, 0.0424, 0.2687], ["O", 0.0844, 0.9634, 0.8733], ["Al", 0.8345, 0.6594, 0.3833], ["N", 0.8284, 0.3646, 0.659], ["Al", 0.3158, 0.2925, 0.6486], ["O", 0.2493, 0.1209, 0.7846], ["Al", 0.2219, 0.5862, 0.4376], ["Al", 0.7111, 0.6744, 0.7178], ["Al", 0.5604, 0.8065, 0.6886], ["Al", 0.7975, 0.8642, 0.6477], ["O", 0.3002, 0.3978, 0.7542], ["Al", 0.004, 0.203, 0.5488], ["Al", 0.741, 0.2978, 0.7168], ["Al", 0.286, 0.4228, 0.4994], ["N", 0.9775, 0.9068, 0.7723], ["O", 0.905, 0.2071, 0.5051], ["O", 0.2008, 0.7107, 0.417], ["O", 0.1017, 0.4715, 0.6064], ["Al", 0.9946, 0.7932, 0.7226], ["Al", 0.6327, 0.2494, 0.4464], ["Al", 0.4341, 0.3496, 0.4638], ["Al", 0.3368, 0.168, 0.2851], ["Al", 0.2824, 0.8775, 0.4019], ["Al", 0.9042, 0.719, 0.5018], ["Al", 0.9186, 0.452, 0.3422], ["O", 0.8998, 0.8112, 0.351], ["O", 0.627, 0.1167, 0.4957], ["Al", 0.6778, 0.4725, 0.7857], ["O", 0.0396, 0.2586, 0.2954], ["O", 0.5, 0.2608, 0.3011], ["Al", 0.2066, 0.8622, 0.6531], ["Al", 0.0722, 0.9343, 0.3509], ["N", 0.1761, 0.32, 0.545], ["H", 0.5839, 0.5737, 0.2172], ["H", 0.1611, 0.8305, 0.2079], ["H", 0.0559, 0.7384, 0.2472], ["H", 0.1267, 0.0039, 0.2687], ["H", 0.0261, 0.8659, 0.8761], ["H", 0.1561, 0.9883, 0.8954], ["H", 0.9634, 0.4727, 0.9113], ["H", 0.3452, 0.7339, 0.8914]]}, "structure_after_r2scan": {"lattice_angstrom": [[12.271, 0.0, 0.0], [-6.135, 10.627, 0.0], [0.0, 0.0, 27.406]], "sites_fractional": [["Mo", 0.1392, 0.6617, 0.0684], ["Te", 0.807, 0.3267, 0.005], ["Te", 0.8088, 0.3339, 0.1314], ["Mo", 0.3041, 0.997, 0.0688], ["Te", 0.976, 0.6685, 0.0024], ["Te", 0.972, 0.6628, 0.1334], ["Mo", 0.1407, 0.1644, 0.0686], ["Te", 0.8087, 0.8334, 0.0032], ["Te", 0.8059, 0.8308, 0.1338], ["Mo", 0.3073, 0.5013, 0.0675], ["Te", 0.975, 0.1647, 0.0028], ["Te", 0.9756, 0.1656, 0.1351], ["Mo", 0.4785, 0.833, 0.0684], ["Te", 0.1401, 0.4983, 0.0017], ["Te", 0.143, 0.4992, 0.135], ["Mo", 0.4773, 0.3342, 0.0671], ["Te", 0.14, 0.9983, 0.0032], ["Te", 0.1407, 0.0, 0.1352], ["Mo", 0.6402, 0.6627, 0.0675], ["Te", 0.3072, 0.3322, 0.0026], ["Te", 0.3102, 0.335, 0.1327], ["Mo", 0.8069, 0.0003, 0.0689], ["Te", 0.4755, 0.6665, 0.0019], ["Te", 0.4749, 0.6647, 0.1338], ["Mo", 0.6386, 0.1597, 0.0696], ["Te", 0.3076, 0.8305, 0.004], ["Te", 0.3087, 0.8302, 0.1333], ["Mo", 0.807, 0.5004, 0.0664], ["Te", 0.4734, 0.1611, 0.0051], ["Te", 0.4719, 0.1651, 0.1339], ["Mo", 0.9756, 0.8334, 0.0691], ["Te", 0.6418, 0.4992, 0.0001], ["Te", 0.6426, 0.4975, 0.133], ["Mo", 0.9795, 0.3327, 0.0689], ["Te", 0.6418, 0.9985, 0.0021], ["Te", 0.641, 0.9974, 0.136], ["N", 0.0778, 0.0251, 0.4067], ["N", 0.7421, 0.832, 0.8372], ["O", 0.9438, 0.218, 0.6094], ["N", 0.0421, 0.5641, 0.8212], ["O", 0.5103, 0.3566, 0.7813], ["O", 0.8732, 0.025, 0.3319], ["N", 0.8651, 0.7562, 0.6742], ["Al", 0.9544, 0.0418, 0.7465], ["N", 0.0471, 0.0809, 0.5818], ["N", 0.2082, 0.8708, 0.8148], ["N", 0.3558, 0.8016, 0.3028], ["N", 0.2021, 0.7098, 0.545], ["N", 0.6231, 0.7501, 0.6355], ["O", 0.568, 0.1432, 0.5853], ["Al", 0.3455, 0.2819, 0.767], ["Al", 0.0807, 0.4142, 0.2739], ["O", 0.2106, 0.2717, 0.3531], ["O", 0.8928, 0.4752, 0.9051], ["N", 0.3939, 0.4534, 0.6148], ["N", 0.8098, 0.323, 0.4565], ["N", 0.5463, 0.5406, 0.2504], ["Al", 0.3158, 0.421, 0.3773], ["Al", 0.8959, 0.5336, 0.6727], ["Al", 0.9436, 0.7431, 0.6116], ["Al", 0.9209, 0.5807, 0.8514], ["O", 0.2652, 0.9793, 0.4408], ["Al", 0.3482, 0.7231, 0.5313], ["N", 0.1666, 0.2895, 0.658], ["Al", 0.7054, 0.9077, 0.7888], ["N", 0.8837, 0.2918, 0.3618], ["Al", 0.5202, 0.0168, 0.5394], ["O", 0.9486, 0.3749, 0.2378], ["N", 0.1733, 0.9084, 0.7107], ["Al", 0.4212, 0.7511, 0.8051], ["Al", 0.7861, 0.873, 0.3517], ["Al", 0.7867, 0.2333, 0.512], ["N", 0.9946, 0.1906, 0.4143], ["Al", 0.2665, 0.6439, 0.7056], ["O", 0.9174, 0.0133, 0.6807], ["O", 0.8083, 0.2351, 0.8496], ["O", 0.6993, 0.5493, 0.346], ["O", 0.8164, 0.3342, 0.5658], ["N", 0.5855, 0.2307, 0.6776], ["O", 0.8929, 0.3448, 0.7537], ["O", 0.7138, 0.4248, 0.7316], ["N", 0.5593, 0.5244, 0.7031], ["N", 0.7683, 0.3773, 0.3024], ["Al", 0.6228, 0.6777, 0.8205], ["O", 0.6436, 0.2109, 0.2249], ["Al", 0.6359, 0.3828, 0.3318], ["Al", 0.6078, 0.6042, 0.3097], ["Al", 0.3832, 0.4597, 0.272], ["O", 0.0598, 0.4643, 0.4433], ["O", 0.2259, 0.1143, 0.5], ["Al", 0.486, 0.3985, 0.5728], ["Al", 0.2136, 0.4042, 0.6056], ["N", 0.2479, 0.73, 0.6497], ["O", 0.6502, 0.4124, 0.5859], ["Al", 0.7179, 0.226, 0.3439], ["Al", 0.7646, 0.3362, 0.8741], ["Al", 0.5018, 0.6179, 0.493], ["O", 0.1375, 0.4849, 0.7228], ["N", 0.5376, 0.9306, 0.6726], ["N", 0.7278, 0.6368, 0.7847], ["O", 0.3179, 0.5696, 0.3896], ["O", 0.6389, 0.286, 0.3831], ["O", 0.7967, 0.9389, 0.5897], ["Al", 0.1153, 0.9769, 0.4643], ["N", 0.6357, 0.7597, 0.5143], ["Al", 0.7916, 0.3265, 0.2429], ["Al", 0.9172, 0.9338, 0.553], ["O", 0.3013, 0.2849, 0.2631], ["Al", 0.8576, 0.7856, 0.8181], ["Al", 0.4995, 0.5861, 0.6528], ["O", 0.6787, 0.1616, 0.7599], ["Al", 0.1875, 0.7041, 0.8206], ["N", 0.2891, 0.3423, 0.4395], ["Al", 0.8219, 0.4925, 0.5608], ["N", 0.9288, 0.5743, 0.3884], ["N", 0.6286, 0.7521, 0.3372], ["Al", 0.4913, 0.9224, 0.3371], ["O", 0.9297, 0.7271, 0.8576], ["O", 0.8193, 0.7117, 0.4448], ["Al", 0.3018, 0.0773, 0.7269], ["Al", 0.1317, 0.9672, 0.8083], ["Al", 0.7105, 0.7693, 0.4556], ["O", 0.3279, 0.0267, 0.9048], ["N", 0.1662, 0.8476, 0.3505], ["N", 0.4687, 0.6326, 0.8028], ["N", 0.493, 0.2424, 0.4676], ["Al", 0.1551, 0.3443, 0.7224], ["N", 0.9885, 0.6296, 0.7228], ["Al", 0.3592, 0.0923, 0.4836], ["Al", 0.9341, 0.3546, 0.6144], ["N", 0.4157, 0.0241, 0.7433], ["Al", 0.333, 0.9234, 0.8612], ["Al", 0.2605, 0.6328, 0.2989], ["N", 0.2545, 0.4975, 0.2692], ["Al", 0.4382, 0.5485, 0.7451], ["N", 0.6056, 0.0777, 0.3169], ["Al", 0.1499, 0.2002, 0.41], ["Al", 0.1234, 0.6275, 0.6006], ["N", 0.0885, 0.5531, 0.319], ["N", 0.1297, 0.8171, 0.2448], ["O", 0.9599, 0.978, 0.4907], ["N", 0.8815, 0.5604, 0.503], ["Al", 0.1893, 0.8494, 0.5408], ["O", 0.0639, 0.2002, 0.7498], ["N", 0.4504, 0.496, 0.3391], ["Al", 0.6727, 0.2875, 0.6189], ["Al", 0.015, 0.5094, 0.7582], ["O", 0.4916, 0.0503, 0.846], ["Al", 0.5375, 0.1367, 0.2725], ["Al", 0.4053, 0.1047, 0.5909], ["N", 0.3666, 0.2386, 0.7035], ["Al", 0.2069, 0.1755, 0.5559], ["Al", 0.6351, 0.8238, 0.5732], ["N", 0.9479, 0.5913, 0.6096], ["O", 0.1186, 0.8515, 0.6023], ["Al", 0.828, 0.2054, 0.7903], ["O", 0.0754, 0.8363, 0.4964], ["Al", 0.9379, 0.181, 0.3459], ["O", 0.8305, 0.0605, 0.7759], ["N", 0.3324, 0.5928, 0.4923], ["O", 0.5582, 0.9058, 0.7909], ["Al", 0.547, 0.3511, 0.7096], ["Al", 0.2566, 0.874, 0.2893], ["N", 0.4579, 0.4537, 0.5133], ["Al", 0.1542, 0.2111, 0.2944], ["O", 0.6894, 0.8173, 0.7293], ["Al", 0.2735, 0.8687, 0.7534], ["N", 0.289, 0.7303, 0.7636], ["Al", 0.4878, 0.1366, 0.898], ["O", 0.5593, 0.6435, 0.4318], ["O", 0.4414, 0.9212, 0.3965], ["N", 0.4879, 0.856, 0.5646], ["N", 0.3353, 0.7708, 0.8608], ["Al", 0.9385, 0.3013, 0.4272], ["N", 0.8754, 0.771, 0.5595], ["O", 0.6212, 0.2738, 0.9034], ["O", 0.78, 0.9035, 0.4174], ["Al", 0.4154, 0.8533, 0.6271], ["N", 0.357, 0.2246, 0.5918], ["N", 0.4143, 0.6408, 0.696], ["Al", 0.507, 0.0581, 0.6855], ["O", 0.3679, 0.9881, 0.6383], ["Al", 0.5396, 0.0429, 0.786], ["N", 0.3561, 0.9974, 0.5366], ["Al", 0.9314, 0.0246, 0.4329], ["Al", 0.0952, 0.6735, 0.3649], ["Al", 0.9197, 0.4983, 0.4511], ["Al", 0.4946, 0.6456, 0.3746], ["O", 0.7655, 0.4527, 0.8337], ["Al", 0.0166, 0.1402, 0.6409], ["N", 0.1541, 0.0589, 0.2998], ["O", 0.3656, 0.0394, 0.2684], ["O", 0.1018, 0.9807, 0.8745], ["Al", 0.8359, 0.6578, 0.3829], ["N", 0.8301, 0.364, 0.659], ["Al", 0.321, 0.2928, 0.6496], ["O", 0.251, 0.1187, 0.7849], ["Al", 0.2243, 0.5849, 0.4376], ["Al", 0.7138, 0.6716, 0.7187], ["Al", 0.5627, 0.8043, 0.6893], ["Al", 0.8001, 0.8629, 0.6486], ["O", 0.3021, 0.3965, 0.755], ["Al", 0.0044, 0.1969, 0.5514], ["Al", 0.7427, 0.2965, 0.7174], ["Al", 0.2854, 0.419, 0.4995], ["N", 0.9799, 0.9044, 0.7731], ["O", 0.8962, 0.1853, 0.5099], ["O", 0.2034, 0.7097, 0.417], ["O", 0.1036, 0.4697, 0.6065], ["Al", 0.997, 0.7911, 0.7229], ["Al", 0.6355, 0.2467, 0.4459], ["Al", 0.4342, 0.347, 0.4631], ["Al", 0.3369, 0.1661, 0.2841], ["Al", 0.2842, 0.8769, 0.4019], ["Al", 0.9066, 0.7172, 0.5015], ["Al", 0.9185, 0.4532, 0.3386], ["O", 0.9004, 0.8099, 0.3512], ["O", 0.6284, 0.1166, 0.4946], ["Al", 0.6776, 0.4694, 0.7882], ["O", 0.0392, 0.2547, 0.2935], ["O", 0.499, 0.2575, 0.3012], ["Al", 0.2102, 0.8609, 0.6532], ["Al", 0.0728, 0.9334, 0.3512], ["N", 0.1769, 0.316, 0.5459], ["H", 0.5829, 0.5763, 0.2175], ["H", 0.1496, 0.8272, 0.2088], ["H", 0.0522, 0.7313, 0.2494], ["H", 0.1268, 0.0019, 0.2693], ["H", 0.0423, 0.8915, 0.8833], ["H", 0.1821, 0.0056, 0.8929], ["H", 0.9671, 0.4708, 0.913], ["H", 0.3437, 0.7333, 0.8927]]}, "definitions": "The barrier for holes is the channel's valence edge less the insulator's, and that for electrons is the insulator's conduction edge less the channel's. By our own rule, the glass's valence edge passes over one filled level for every 20 anions, which in oxides usually puts it 0.2 to 0.7 eV under the highest, and with nitrogen can put it further. Its conduction edge passes over up to as many empty levels that are spread over fewer than ten atoms.", "run_times": ["r²SCAN and HSE06 on the channel in our DFT code, 2 runs (3 to 12 atoms): 17 to 235 s each on 16 vCPUs (AMD EPYC, Intel Xeon).", "melt, quench and vibrations of the glass with PET-MAD, 6 runs (132 atoms): 2,852 to 2,933 s each on 4 vCPUs (AMD EPYC).", "r²SCAN relaxation of the glass in our DFT code, 6 runs (132 atoms): 133 to 817 s each on 16 vCPUs (AMD EPYC, Intel Xeon).", "levels of the glass in our DFT code, once with HSE06 and twice with dielectric-dependent PBE0, 6 runs (132 atoms): 118 to 254 s each on 16 vCPUs (AMD EPYC, Intel Xeon).", "melt and quench of the film with PET-MAD, 16 runs (196 atoms): 1,277 to 6,641 s each on 4 vCPUs (AMD EPYC, Intel Xeon).", "relaxation of the sheet on the film with PET-MAD and D3, 16 runs (232 atoms): 444 to 1,303 s each on 4 vCPUs (AMD EPYC).", "r²SCAN+rVV10 relaxation of the stack in our DFT code, 16 runs (232 atoms): 84 to 193 s each on 16 vCPUs (AMD EPYC, Intel Xeon)."]}